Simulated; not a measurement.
{"formula": "CaAu6Sb2", "space_group": "C2/m", "property": "plasma frequency and Fermi velocity", "method": {"name": "r²SCAN", "program": "The DFT code and BoltzTraP2 26.3.1", "known_error": "In our tests on 28 metals, its plasma frequencies missed the measured ones by 13% in the median and were mostly too high, most of all in the magnets Fe and FeSn, at 1.7 and 2.6 times the measured."}, "notes": ["BoltzTraP2 interpolated the bands from 2304 irreducible k-points. The sums over the Fermi surface are at 300 K, without spin–orbit coupling. The plasma frequency is Drude's, unscreened. All electrons are taken to have one mean free path λ, which isn't calculated. Correlations that make electrons heavier are left out."], "values": {"plasma_frequency_eV": 4.17, "rms_fermi_velocity_1e5_m_per_s": 6.83, "resistivity_times_mean_free_path_1e-16_ohm_m2": 20.6, "lowest_plasma_frequency_eV": 3.46, "highest_plasma_frequency_eV": 4.62, "resistivity_times_mean_free_path_along_best_axis_1e-16_ohm_m2": 17.9, "resistivity_times_mean_free_path_along_worst_axis_1e-16_ohm_m2": 26.9}, "structure": {"cell": {"a": 7.602, "b": 13.815, "c": 4.35, "beta": 116.77}, "sites": [["Ca", "2a", 0, 0, 0], ["Au", "4i", 0.3245, 0, 0.6833], ["Au", "8j", 0.1929, 0.172, 0.7742], ["Sb", "4h", 0, 0.3474, 0.5]], "relaxed_in": "r²SCAN", "starting_structure": "a calculated one from the Alexandria database"}, "ground_state": {"method": "r²SCAN", "program": "dft", "energy_above_hull_meV_per_atom": 97, "magnetic_order": "none"}, "notes_on_the_results": {"notes": ["The plasma frequency is 4.62 eV at 19° from the normal to the ab plane, 4.35 along b and 3.46 at 19° from a, with a root mean square of 4.17. On their own k-mesh, these sums have 0.32 states per eV and atom at the Fermi level.", "The resistivity times λ is 17.9 × 10⁻¹⁶ Ω m² at 17° from the normal to the ab plane, 19.0 along b and 26.9 at 17° from a, with a harmonic mean of 20.6."]}, "run_times": {"this_property": ["r²SCAN single point with band energies, 9 runs (9 atoms, 225 k-points): from 10 s (bands at 309 k-points) to 32 s (bands at 800 k-points) on 16 vCPUs, summing to 3.0 min.", "BoltzTraP2, band interpolation and Boltzmann transport, 4 runs (9 atoms, 4 bands): from 6 s (309 irreducible k-points) to 30 s (2,304 irreducible k-points) on 4 vCPUs (AMD EPYC), summing to 50 s.", "Together these used 51 vCPU-minutes."]}}